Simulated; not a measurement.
{"formula": "YAsO4", "space_group": "I4_1/a", "property": "phonon spectrum", "method": {"name": "harmonic phonons by finite displacements in r²SCAN", "program": "The DFT code for the forces and phonopy 4.13 for the interpolation, with our own scripts for the force constants and sums", "known_error": "In our tests of r²SCAN on insulators without moments, the highest optical frequency at Γ, without any longitudinal shift, was typically 1.3% from the measured one (91 crystals) and the entropy at 298 K 1.2% (62), with nine in ten within about 6 and 4%, but one soft polar mode was 30% too low."}, "notes": ["The force constants are from frozen waves at 4 distinct wavevectors, on a superlattice that is at least 9 Å across.", "The LO–TO splitting is from Born charges and ε∞ found by perturbation theory with r²SCAN.", "The optical frequencies at Γ are without the shift of the longitudinal modes.", "On a superlattice under 10 Å across the displacements may be off by 5% or more, since it has few of the long waves on which they rest.", "The sums over the modes are given whether or not the crystal survives to each temperature, and leave out anharmonicity and thermal expansion.", "An instability between the calculated wavevectors could be missed, as could a weak one to a uniform strain.", "The Debye temperature is that of a Debye spectrum with the same mean frequency, and can lie far from the usual one, which rests on the sound waves.", "The dispersion's lines are in the reciprocal axes of the conventional cell, and run from Γ up to the wave that doubles the primitive cell. A point with * is interpolated, which is least sure for the lowest branches, and can make a real mode imaginary. At ζ = 0 the longitudinal modes have their shift for that direction. On a superlattice under 10 Å across, a low mode with * can be off by half or more, as one was in our test of HfVGe.", "Wavevectors q are in the reciprocal axes of the conventional cell.", "The remaining notes are on the crystal's structure and ground state.", "The gap in r²SCAN is typically 20 to 30% too narrow, by our tests."], "caution": "The crystal's structure or ground state is in some doubt; see the notes after the results.", "values": {"has_imaginary_modes": false, "highest_frequency_cm-1": 892, "optical_frequencies_at_gamma_cm-1": [157, 157, 160, 184, 184, 197, 211, 211, 244, 259, 269, 269, 307, 315, 329, 329, 362, 396, 401, 401, 457, 457, 491, 495, 508, 762, 780, 780, 792, 799, 799, 821, 828], "highest_longitudinal_frequency_at_gamma_cm-1": 892, "frequencies_at_zone_boundary_cm-1": {"q = (0, 0, 1)": [94, 94, 114, 114, 172, 172, 178, 178, 189, 189, 205, 205, 251, 251, 282, 282, 324, 324, 385, 385, 416, 416, 436, 436, 459, 459, 535, 535, 780, 780, 800, 800, 816, 816, 834, 834], "q = (1/2, 0, 1/2)": [117, 128, 136, 138, 155, 176, 189, 200, 210, 214, 224, 224, 242, 250, 262, 305, 307, 331, 343, 361, 407, 415, 422, 466, 475, 476, 501, 502, 758, 763, 792, 796, 811, 827, 830, 880], "q = (1/2, 1/2, 0)": [120, 120, 131, 131, 162, 162, 167, 167, 221, 221, 233, 233, 243, 243, 292, 292, 324, 324, 348, 348, 397, 397, 448, 448, 479, 479, 495, 495, 764, 764, 792, 792, 829, 829, 837, 837]}, "dispersion_cm-1": {"(ζ, 0, 0)": {"ζ = 0": [0, 0, 0, 157, 157, 160, 184, 197, 211, 211, 228, 244, 259, 269, 296, 307, 315, 329, 329, 362, 396, 401, 457, 457, 476, 491, 495, 508, 762, 780, 792, 799, 799, 821, 828, 892], "ζ = 1/2*": [117, 121, 138, 144, 157, 179, 190, 195, 203, 209, 220, 241, 246, 251, 260, 295, 305, 322, 354, 364, 414, 416, 416, 464, 473, 478, 496, 507, 757, 765, 792, 796, 810, 826, 832, 880], "ζ = 1": [94, 94, 114, 114, 172, 172, 178, 178, 189, 189, 205, 205, 251, 251, 282, 282, 324, 324, 385, 385, 416, 416, 436, 436, 459, 459, 535, 535, 780, 780, 800, 800, 816, 816, 834, 834]}, "(ζ, ζ, 0)": {"ζ = 0": [0, 0, 0, 157, 157, 160, 184, 197, 211, 211, 228, 244, 259, 269, 296, 307, 315, 329, 329, 362, 396, 401, 457, 457, 476, 491, 495, 508, 762, 780, 792, 799, 799, 821, 828, 892], "ζ = 1/4*": [76, 86, 144, 152, 157, 165, 188, 197, 202, 218, 226, 228, 256, 264, 276, 297, 300, 334, 346, 361, 373, 427, 438, 461, 475, 490, 491, 497, 768, 770, 789, 793, 805, 827, 830, 879], "ζ = 1/2": [120, 120, 131, 131, 162, 162, 167, 167, 221, 221, 233, 233, 243, 243, 292, 292, 324, 324, 348, 348, 397, 397, 448, 448, 479, 479, 495, 495, 764, 764, 792, 792, 829, 829, 837, 837]}, "(0, 0, ζ)": {"ζ = 0": [0, 0, 0, 157, 157, 160, 184, 184, 211, 211, 220, 244, 259, 269, 269, 315, 329, 329, 362, 379, 396, 401, 401, 457, 457, 491, 508, 556, 780, 780, 792, 799, 799, 821, 828, 851], "ζ = 1/2*": [57, 57, 94, 141, 141, 169, 183, 183, 204, 204, 207, 227, 262, 262, 267, 303, 325, 325, 370, 394, 397, 409, 409, 458, 458, 472, 519, 549, 780, 780, 800, 800, 800, 824, 825, 846], "ζ = 1": [94, 94, 114, 114, 172, 172, 178, 178, 189, 189, 205, 205, 251, 251, 282, 282, 324, 324, 385, 385, 416, 416, 436, 436, 459, 459, 535, 535, 780, 780, 800, 800, 816, 816, 834, 834]}}, "density_of_states": {"bin_width_cm-1": 50, "percent_of_modes": [0, 2, 9, 12, 13, 7, 8, 6, 6, 10, 4, 0, 0, 0, 0, 11, 9, 2]}, "mean_frequency_cm-1": 405, "mean_frequency_by_element_cm-1": {"Y": 187, "As": 333, "O": 478}, "debye_temperature_of_the_mean_frequency_K": 777, "widest_gap_cm-1": 195, "branch_groups": [{"branches": 28, "range_cm-1": [0, 556], "kinetic_energy_percent": {"O": 61, "Y": 21, "As": 18}}, {"branches": 8, "range_cm-1": [751, 892], "kinetic_energy_percent": {"O": 86, "As": 14}}], "zero_point_energy_meV_per_atom": 75.4, "vibrational_free_energy_meV_per_atom": {"50 K": 75, "100 K": 74, "200 K": 67, "298 K": 52, "600 K": -26, "1000 K": -184}, "vibrational_entropy_J_per_K_mol_atoms": {"50 K": 0.7, "100 K": 3.6, "200 K": 10.8, "298 K": 17.2, "600 K": 31.7, "1000 K": 43.6}, "isochoric_heat_capacity_J_per_K_mol_atoms": {"50 K": 2.0, "100 K": 7.0, "200 K": 14.1, "298 K": 18.0, "600 K": 22.6, "1000 K": 24.0}, "isochoric_specific_heat_at_298_K_J_per_g_K": 0.474, "mean_on_site_force_constant_N_per_m": {"Y": 216, "As": 748, "O": 266}, "rms_displacement_along_one_axis_at_298_K_Å": {"Y": 0.063, "As": 0.057, "O": 0.077}, "rms_displacement_along_one_axis_at_0_K_Å": {"Y": 0.034, "As": 0.032, "O": 0.054}, "rms_displacement_by_axis_at_298_K_Å": {"Y": {"c": 0.062, "perpendicular to c": 0.064}, "As": {"c": 0.062, "perpendicular to c": 0.054}, "O": {"c": 0.077, "perpendicular to c": 0.076}}}, "measured": ["Measured on YAsO4 (I41/amd): heat capacity 120.75 J/(mol K) (single crystal, 298.15 K).", "Measured on YAsO4 (I41/amd): highest zone-centre phonon 888 cm⁻¹ (powder, Raman).", "Measured on YAsO4 (I41/amd): highest zone-centre phonon 896 cm⁻¹ (Raman)."], "structure": {"origin_choice": 2, "cell": {"a": 4.996, "c": 11.217}, "sites": [["Y", "4a", 0, 0.25, 0.125], ["As", "4b", 0, 0.25, 0.625], ["O", "16f", 0.1463, 0.0006, 0.2962]], "relaxed_in": "r²SCAN", "starting_structure": "a calculated one from the Open Quantum Materials Database"}, "ground_state": {"method": "r²SCAN", "program": "dft", "energy_above_hull_meV_per_atom": 7, "magnetic_order": "none"}, "notes_on_the_results": {"notes": ["The zone's boundary is listed only where a wave doubles the cell. The softest mode there has 55% of its kinetic energy on Y, 27% on As and 19% on O, and moves the atoms mostly perpendicular to c. Y moves furthest.", "The remaining notes are on the crystal's structure and ground state.", "The crystal lies 7 meV per atom above another structure of this formula, one from the Materials Project in space group I4_1/amd."]}, "run_times": {"this_property": ["r²SCAN single point, 43 runs: from 7 s (12 atoms, 72 k-points) to 32 s (24 atoms, 36 k-points) on 4 vCPUs (AMD EPYC), summing to 16 min.", "r²SCAN DFPT permittivity and Born charges with their ground state (12 atoms, 75 k-points, further k-points of its own for the field's response): 9 s on 16 vCPUs (AMD EPYC).", "phonopy, phonon spectrum and thermal properties from given force constants (12 atoms): 15 s on 4 vCPUs (Intel Xeon).", "phonopy, phonon density of states from given force constants (12 atoms): 8 s on 4 vCPUs (Intel Xeon).", "phonopy, phonon dispersion from given force constants (12 atoms): 1 s on 4 vCPUs (Intel Xeon).", "Together these used 68 vCPU-minutes."]}}